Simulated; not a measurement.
{"formula": "SrNiN", "space_group": "P4/mmm", "property": "relaxed structure and formation energy", "method": {"name": "r²SCAN", "program": "dft", "known_error": "On magnetic metals in our tests, it missed measured formation enthalpies by 0.08 eV per atom and volumes by 2% on average. Its competing phases and elements may have used any of our builds. Put on one zero, their energies agreed within 0.13 meV per atom in nine of ten, but about one magnetic run in fifty ended in another state."}, "notes": ["A learned potential took the relaxation's first steps, and DFT finished it. No distortion of lower symmetry was looked for, except any that an order of spins or orbitals brings, so the crystal may be unstable against one.", "The hull is built from a list of measured and predicted phases of these elements, in the same method. Most of those were relaxed by a learned potential and then loosely by DFT, which in a few left the potential's cell as it was.", "In our tests the cohesive energies of 22 transition metals missed by 0.4 eV per atom on average, and a compound carries its elements' errors in proportion."], "caution": "Some of these results are doubtful; see the notes after them.", "values": {"formation_energy_eV_per_atom": -0.645, "energy_above_hull_meV_per_atom": null, "cohesive_energy_eV_per_atom": 4.39, "band_gap_eV": 0.0, "states_at_fermi_level_per_eV_per_atom": null, "unenhanced_sommerfeld_coefficient_mJ_per_K2_per_mol_of_atoms": null, "density_g_per_cm3": 5.19, "volume_Å3_per_atom": 17.11, "magnetic_order": "antiferromagnetic", "kind_of_order_is_decided_in_this_method": true, "net_moment_μB_per_formula_unit": 0.0, "dimensions_of_bonding": 3, "is_polar": false, "nearest_neighbours_Å": {"Ni–N": 1.76, "Sr–N": 2.7}, "neighbours": {"Sr": "4 N at 2.70 Å and 8 Ni at 3.22 Å", "Ni": "2 N at 1.76 Å (180° apart) and 8 Sr at 3.22 Å", "N": "2 Ni at 1.76 Å (180° apart) and 4 Sr at 2.70 Å [NNi₂Sr₄ octahedron]"}, "shortest_distances_of_other_pairs_Å": {"Sr–Sr": 3.51, "Ni–Ni": 3.51}, "lowest_mixture_of_other_formulas": [{"formula": "Sr2Ni3N2", "space_group": "Cmce", "share_of_atoms": 0.583, "formation_energy_eV_per_atom": -0.536, "structure_is_by_analogy": true}, {"formula": "Sr2NiN2", "space_group": "I4/mmm", "share_of_atoms": 0.417, "formation_energy_eV_per_atom": -0.727}], "energy_above_that_mixture_meV_per_atom": -30}, "structure": {"cell": {"a": 3.823, "c": 3.512}, "sites": [["Sr", "1a", 0, 0, 0], ["Ni", "1d", 0.5, 0.5, 0.5], ["N", "1c", 0.5, 0.5, 0]], "relaxed_in": "r²SCAN", "before_relaxation": {"source": "a calculated one from the Alexandria database", "space_group": "P4/mmm", "cell": {"a": 3.841, "c": 3.535}, "sites": [["Sr", "1a", 0, 0, 0], ["Ni", "1d", 0.5, 0.5, 0.5], ["N", "1c", 0.5, 0.5, 0]]}}, "notes_on_the_results": {"notes": ["Through its 4 N, Sr shares edges with 4 Sr, and corners with 4 Sr (Sr–N–Sr 180°). That count leaves out Ni.", "The formation energy is relative to fcc Sr (ferromagnetic in r²SCAN, unlike the real metal; the moments lower that metal by about 8 meV per Sr atom), ferromagnetic fcc Ni and N₂ molecules.", "Only some starts reach its moments, and DFT often gives such a metal moments that the real one lacks, so this one's may not be real.", "It has no gap, as the valence and conduction bands overlap, by at least 0.18 eV.", "Its bands, in r²SCAN, touch or overlap only slightly, and that functional can close a real gap.", "Along its straight Ni–N chains the spins run two up and two down, with 0.42 μB within each Ni atom's sphere.", "Its energy above the hull isn't given, since the listed energies of the other structures of this formula come from searches without this order's period of four Ni atoms.", "No value is given for the states at the Fermi level or the Sommerfeld coefficient, since the states vary too steeply with energy there for an average to describe them."]}, "run_times": {"relaxation_and_ground_state": ["The learned potential PET-OMat, first guess at the structure, which DFT may not use (3 atoms): 12 s on 4 vCPUs (AMD EPYC).", "r²SCAN single point, 13 runs: from 4 s (3 atoms, 640 k-points, light settings) to 11 s (6 atoms, 320 k-points, spin-polarised, light settings) on 4 vCPUs (AMD EPYC), summing to 86 s.", "r²SCAN relaxation (3 atoms, 686 k-points, 5 steps): 7 s on 4 vCPUs (AMD EPYC).", "r²SCAN relaxation, 3 runs (3 atoms, 4,056 k-points, 4 steps): from 10 s to 16 s (spin-polarised) on 16 vCPUs (AMD EPYC), summing to 37 s.", "r²SCAN single point, 11 runs: from 7 s (3 atoms, 784 k-points, light settings) to 2.8 min (15 atoms, 200 k-points, spin-polarised, light settings) on 4 vCPUs (Intel Xeon), summing to 6.8 min.", "r²SCAN relaxation, 2 runs: 12 s (3 atoms, 686 k-points, 5 steps) and 32 s (12 atoms, 200 k-points, spin-polarised, 6 steps) on 4 vCPUs (Intel Xeon).", "r²SCAN single point with band energies, 4 runs (12 atoms, 512 k-points, spin-polarised): from 27 s (bands at 24 k-points) to 4.3 min (bands at 349 k-points) on 4 vCPUs (Intel Xeon), summing to 7.0 min.", "Together these used 75 vCPU-minutes."]}}